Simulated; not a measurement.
{"formula": "Fe13Si3", "space_group": "Pm-3m", "property": "orbital make-up of the electronic states", "method": {"name": "r²SCAN, with Löwdin's projections of the states", "program": "our DFT code", "known_error": "In our tests on 61 crystals, our DFT code and VASP agreed within 0.05 eV on a centre and 1 point on a share nine times in ten, but another choice of orbitals often changes a share by 10 to 60% of itself, and typically moves a centre by 0.1 eV, or by 0.3 for an early metal's d and 0.7 for a metal's p."}, "notes": ["Our DFT code projects the states on free atoms' orbitals, made orthogonal by Löwdin's method, and our own script averages over energy, so counts and shares are approximate.", "A shell's centre is the mean energy of the middle 80% of its filled states, over all its element's atoms, and its marks are the means around their 10% and 90% points. Its count includes its share of the bonds, so a formally empty shell has one too.", "Energies are from the Fermi level, and states are counted down to −12 eV, or −17 for Si 3p. A shell may have gaps between its marks, so its centre is a mean and needn't be a level. Weight in a distant band can pull a mark far out, and the centre too.", "Densities of states are of both spins, and are converged to about 5%, except beside narrow peaks and in dips. Those at the Fermi level are averaged over about 0.1 eV, so beside a steep edge they take in its tail.", "The rest of the states lies in shells that aren't named, such as most elements' outer s, or in no orbital, as between the atoms. Most metals' empty p shells aren't projected on, so their neighbours' counts and shares take in part of that weight.", "The remaining notes are on the crystal's structure and ground state.", "r²SCAN puts the magnetic metals Cr, Fe and Co too low in energy beside many of their compounds, so one that has been made can seem unstable, most of all where that element is among its competing phases.", "r²SCAN can give a metal moments that are too large, or that the real one lacks, and can choose the wrong order."], "structure": {"cell": {"a": 5.661}, "sites": [["Fe", "1a", 0, 0, 0], ["Fe", "1b", 0.5, 0.5, 0.5], ["Fe", "3c", 0, 0.5, 0.5], ["Fe", "8g", 0.2505, 0.2505, 0.2505], ["Si", "3d", 0.5, 0, 0]], "relaxed_in": "r²SCAN", "starting_structure": "a calculated one, made by putting other elements into a structure from the Materials Project or the Crystallography Open Database and relaxing it with the learned potential PET-OMat"}, "values": {"filled_shells": {"Fe 3d": {"electrons_per_atom": 6.8, "centre_eV": -2.59, "lower_mark_eV": -4.8, "upper_mark_eV": -0.9}, "Si 3p": {"electrons_per_atom": 3.3, "centre_eV": -4.7, "lower_mark_eV": -6.9, "upper_mark_eV": -1.6}}, "states_at_the_fermi_level_per_eV_per_atom": 0.71, "mean_states_per_eV_per_atom_in_ranges_from_the_fermi_level": {"−1.5 to 0 eV": 0.96, "−0.3 to 0 eV": 0.69, "0 to 0.3 eV": 0.75, "0 to 1.5 eV": 0.51}, "shares_at_the_fermi_level_percent": {"Fe 3d": 84, "Si 3p": 6, "the rest": 11}, "states_at_the_fermi_level_per_eV_per_atom_of_its_element": {"Fe 3d": 0.73, "Si 3p": 0.22}}, "ground_state": {"method": "r²SCAN", "program": "our DFT code", "energy_above_hull_meV_per_atom": 17, "magnetic_order": "ferromagnetic"}, "notes_on_the_results": {"notes": ["Within 1.5 eV of the Fermi level the density of states, per eV and atom and averaged over about 0.1 eV, is highest (2.00) at the lower end of that range. Within 1.5 eV of the Fermi level it is lowest (0.28) at +0.90 eV."]}, "run_times": {"this_property": ["Our DFT code, r²SCAN single point with density of states (16 atoms, 7×7×7 k-mesh, 12×12×12 k-mesh for the density of states, spin-polarised): 39 s on 16 vCPUs (AMD EPYC)."]}}